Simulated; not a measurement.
{"formula": "BaAgAu2Zn2", "space_group": "P-3m1", "property": "plasma frequency and Fermi velocity", "method": {"name": "r²SCAN", "program": "The DFT code and BoltzTraP2 26.3.1", "known_error": "In our tests on 28 metals, its plasma frequencies missed the measured ones by 13% in the median and were mostly too high, most of all in the magnets Fe and FeSn, at 1.7 and 2.6 times the measured."}, "notes": ["BoltzTraP2 interpolated the bands from 1410 irreducible k-points. The sums over the Fermi surface are at 300 K, without spin–orbit coupling. The plasma frequency is Drude's, unscreened. All electrons are taken to have one mean free path λ, which isn't calculated. Correlations that make electrons heavier are left out."], "structure": {"cell": {"a": 4.518, "c": 7.496}, "sites": [["Ba", "1a", 0, 0, 0], ["Ag", "1b", 0, 0, 0.5], ["Au", "2d", "1/3", "2/3", 0.3016], ["Zn", "2d", "1/3", "2/3", 0.6607]], "relaxed_in": "r²SCAN", "starting_structure": "a calculated one from the Alexandria database"}, "values": {"plasma_frequency_eV": 4.67, "rms_fermi_velocity_1e5_m_per_s": 7.86, "resistivity_times_mean_free_path_1e-16_ohm_m2": 19.3, "lowest_plasma_frequency_eV": 2.37, "highest_plasma_frequency_eV": 5.47, "resistivity_times_mean_free_path_along_best_axis_1e-16_ohm_m2": 14.7, "resistivity_times_mean_free_path_along_worst_axis_1e-16_ohm_m2": 52.6}, "ground_state": {"method": "r²SCAN", "program": "dft", "energy_above_hull_meV_per_atom": 21, "magnetic_order": "none"}, "notes_on_the_results": {"notes": ["The plasma frequency is 5.47 eV in the ab plane and 2.37 along c, with a root mean square of 4.67. On their own k-mesh, these sums have 0.30 states per eV and atom at the Fermi level.", "The resistivity times λ is 14.7 × 10⁻¹⁶ Ω m² in the ab plane and 52.6 along c, with a harmonic mean of 19.3."]}, "run_times": {"this_property": ["r²SCAN single point with band energies, 2 runs (6 atoms, 450 k-points): 13 s (bands at 80 k-points) and 22 s (bands at 202 k-points) on 4 vCPUs (AMD EPYC).", "r²SCAN single point with band energies, 5 runs (6 atoms, 450 k-points): from 12 s (bands at 320 k-points) to 17 s (bands at 1,410 k-points) on 16 vCPUs (AMD EPYC), summing to 70 s.", "BoltzTraP2, band interpolation and Boltzmann transport, 4 runs (6 atoms, 4 bands): from 11 s (80 irreducible k-points) to 23 s (1,410 irreducible k-points) on 4 vCPUs (AMD EPYC), summing to 60 s.", "Together these used 25 vCPU-minutes."]}}